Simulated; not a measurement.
{"formula": "K3ReClF6", "space_group": "P4/mbm", "property": "refractive index and optical absorption", "method": {"name": "r²SCAN by independent particles, moved to HSE06's gap, without excitons, local fields, phonons or spin–orbit coupling", "program": "dft", "known_error": "We have no test on magnets, and in our tests on 54 other crystals with direct gaps over 1.2 eV, it missed the refractive index measured below the gap by 3% on average."}, "notes": ["In a magnet one shift for all transitions is crude, and those within an ion's own shell, which colour many such crystals, are missing. If p, d or f levels of Re form a band edge, spin–orbit coupling mixes them, which can brighten a weak or forbidden transition, though not one that parity forbids.", "Spin–orbit coupling, which is left out, may change the gap and this spectrum.", "The onsets share the error of HSE06's gap. In our one test on a magnet of a 4d or 5d metal HSE06's gap was about 2 eV wider than the measured one, and in 44 magnetic insulators of 3d metals it missed by 0.7 eV on average.", "The remaining notes are on the crystal's structure and ground state.", "With spin–orbit coupling a gap in r²SCAN is usually too narrow, so it needn't be nearer the real one than the gap without.", "The magnetic orders were compared without spin–orbit coupling, which is strong on Re, and can change which is lowest.", "r²SCAN can choose the wrong magnetic order, or give one to a crystal that really has none."], "caution": "The crystal's structure or ground state is in some doubt; see the notes after the results.", "values": {"refractive_index_at_long_wavelengths": 1.51, "electronic_permittivity": 2.29, "refractive_index_at_589_nm": 1.52, "refractive_index_at_589_nm_by_polarisation": {"across c": 1.52, "along c": 1.53}, "birefringence_at_long_wavelengths": 0.015, "birefringence_at_589_nm": 0.015, "abbe_number": 68, "onset_of_direct_absorption_at_1_per_μm_eV": 6.09, "onset_above_band_gap_eV": 1.97, "onset_of_direct_absorption_at_10_per_μm_eV": 7.92, "direct_absorption_at_589_nm_per_μm": 0, "efficiency_of_an_ideal_solar_cell_0.5_μm_thick_by_direct_absorption_percent": 0.0}, "structure": {"cell": {"a": 8.187, "c": 5.991}, "sites": [["K", "2a", 0, 0, 0], ["K", "4h", 0.178, 0.678, 0.5], ["Re", "2d", 0, 0.5, 0], ["Cl", "2b", 0, 0, 0.5], ["F", "4g", 0.1693, 0.6693, 0], ["F", "8k", 0.3859, 0.8859, 0.2427]], "relaxed_in": "r²SCAN", "starting_structure": "a calculated one from the Materials Project"}, "ground_state": {"method": "r²SCAN", "program": "dft", "energy_above_hull_meV_per_atom": 22, "magnetic_order": "ferromagnetic", "kind_of_order_is_decided_in_this_method": false}, "notes_on_the_results": {"notes": ["Every transition is moved up by 1.24 eV, which makes the least direct gap 5.35 eV, as in HSE06. The band gap in HSE06 is 4.13 eV, and without a phonon or the flip of a spin nothing is absorbed between the two.", "The transition across r²SCAN's least direct gap, at Γ, is forbidden or nearly so: its Kane energy 2|p|²/m is under 0.01 eV. The first transition at that point whose mean Kane energy is 1 eV or more lies 2.16 eV higher.", "Direct absorption that is under 1 per μm, but can still matter in a thick piece, begins at the least direct gap of 5.35 eV.", "The polarisations' onsets lie close together: their spread, from where one reaches 1 per μm to where all do, is 0.01 eV.", "Up to 12 eV, the mean ε₂, smoothed, has 5 peaks, of which the lowest in energy and the most prominent are 0.14 at 6.3 eV, 3.1 at 8.4 eV, 3.2 at 10.7 eV and 4.4 at 11.4 eV.", "The remaining notes are on the crystal's structure and ground state.", "The magnetic order is undecided, since the lowest states are too close to rank with confidence.", "The gap depends on the order: in r²SCAN and on the same k-points, another state, with opposed spins and no net moment, has a gap that is 0.06 eV wider.", "Without a U, the gap in r²SCAN of a compound with moments on an open d shell can be several times too narrow."]}, "run_times": {"this_property": ["HSE06 single point (22 atoms, 16 k-points, spin-polarised): 33 s on 16 vCPUs (AMD EPYC).", "r²SCAN single point with independent-particle optics, 2 runs (22 atoms, 128 k-points, spin-polarised): 45 s (1 k-point for the optics, 53 empty bands) and 7.5 min (90 empty bands) on 16 vCPUs (AMD EPYC).", "Together these used 2.3 vCPU-hours."]}}